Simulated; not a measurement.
{"formula": "PdCuSn", "space_group": "I4mm", "property": "Bader charges", "method": {"name": "r²SCAN, with Bader's analysis of the density", "program": "our DFT code", "known_error": "In our tests on over 100 crystals, our DFT code's and VASP's mean charges of an element differed by 0.01 e in the median, and by about 0.3 e at most, in perchlorates, where our DFT code's match a calculation with all the electrons."}, "notes": ["A Bader charge is not an oxidation state: in a salt it's usually smaller, and in an alloy it also counts how the atoms share the space.", "Our own script averages the atoms' charges, and gives any maximum of the density on a bond between two like atoms of a non-metal or metalloid to those atoms.", "Electrons between the atoms, as in an electride, count as an atom's unless the density has a maximum there.", "The values leave out spin–orbit coupling."], "values": {"mean_charges_e": {"Pd": -0.54, "Cu": 0.06, "Sn": 0.49}, "mean_basin_volumes_Å3": {"Pd": 17.7, "Cu": 12.8, "Sn": 17.7}}, "structure": {"cell": {"a": 3.412, "c": 8.282}, "sites": [["Pd", "2a", 0, 0, 0], ["Cu", "2a", 0, 0, 0.3421], ["Sn", "2a", 0, 0, 0.6702]], "relaxed_in": "r²SCAN", "starting_structure": "a calculated one from the Alexandria database"}, "ground_state": {"method": "r²SCAN", "program": "our DFT code", "energy_above_hull_meV_per_atom": 113, "magnetic_order": "none"}, "run_times": {"this_property": ["Our DFT code, r²SCAN single point with Bader charges (3 atoms, 4,608 k-points): 33 s on 4 vCPUs (Intel Xeon)."]}}